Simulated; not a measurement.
{"kind": "the pinning of a ferroelectric domain wall by a point defect", "material": "ZrO₂", "phase": "the polar orthorhombic phase (Pca2₁), with its long axis a, its polar and spacer layers of oxygen stacked along b, and its polar axis c. Its non-polar parent is taken as the cubic fluorite", "condition": "on its own relaxed lattice", "wall": "180° wall on (010), with the tetragonal pattern kept and the polar layers in register", "domains": "B is A under the operation (−a,b,−c) about a cation's site of the cubic fluorite. The tetragonal pattern is the oxygen columns' alternating shift along a.", "route": "As the wall moves, each oxygen stays within its own tetrahedron of cations.", "defect": "Si in place of Zr, neutral", "site": "at (0, 0, 0) of the non-polar parent's cell", "method": "Plane-wave PAW DFT at 0 K, with no applied field and no zero-point energy, in our DFT code, whose builds are named with the runs below. The main method is r²SCAN+rVV10, on whose forces the structures were relaxed. The periodic cell has 264 sites and two walls, and is 56 Å long. Its vectors are held at the clean cell's, midway through a step. The defect repeats every 7.3 Å along the wall, one to 54 Å², and every energy is for that area. One wall was put at 4 places, 5.1 Å apart. At each, the defect began on its own site, wherever the switching had carried that, and its diffusion wasn't searched. Deep in a domain the defect lies 16.5 Å or more from either wall. Each time DFT relaxed it, the learned potential PET-MAD then relaxed 11 shaken copies, and DFT tried the lowest other forms that it found, and those from the wall's other places, if any. PET-MAD also relaxed up to 8 starts each time with one nearby oxygen moved by about 1 Å. DFT tried up to three low forms from those, and any like forms from the other places, short of a hop, which lowered none of the structures. A wall's stated distance leaves out any slide or lean of under a fifth of a step. At its lowest place, the host's moves and any empty site count from a clean cell whose wall lies only about there, which can shift them by 0.1 Å or more. A climbing elastic band joins each place to the next. It began on the clean wall's path, and on another too where PET-MAD found a lower one from other orders of the moving rows. The values in r²SCAN, PBEsol, LDA and HSE06 are single points on the main method's structures, stretched to each one's own lattice, which tend to agree better than separate relaxations would. At this wall the LDA can favour the form halfway through a step, where it usually has no point. So its barriers, which count from a band's ends, can lie far under its highest climbs, as they did by 21 to 69% in three alloys that are rich in Zr. Our DFT code's energies are on a shifted 2×2×1 k-mesh, at a cutoff of 540 eV (510 in HSE06). Its search for lower electronic states was on for each of those points, which were closed shells, without spin.", "numerical_checks": "For 55 cases in AlN, GaN and ZnO, a cell of 1.5 or 2 times the area, with longer columns, changed 54 bindings by 0.012 eV on average (7% of their mean size, and 0.15 eV at most, though some under 0.04 eV rose by half or more), and one by 0.22 eV, or 46% (GaN's N vacancy with a charge of +3, which took another form in the wider cell). But the barrier through the defect, less the clean wall's, fell in 46 of the 47 that have one, on average by about 100% of its mean size, and in nine enough to change its sign. For three defects in PbTiO₃, at 2.25 times the area, those two changes were 27% and 87%. For six at HfO₂'s Pbca wall, at twice the area, they were 7% and 104%, and for a charged vacancy the second changed sign. At another of HfO₂'s (010) walls three bindings fell by 8 to 38%, most for a charged vacancy that had held the wall partway through a step. So barriers, and such bindings, hold only for the cell that is named. Other walls of fluorites, and the niobates, hadn't been compared so. In 16 cases VASP's bindings on the same structures differed by 4% on average. Three times as many shaken copies changed none of 15 defects in AlN, HfO₂ and PbTiO₃ by over 1 meV, but shakes can miss a lower form altogether. Only fluorites can have had such starts, and the method says if they did. ", "series": ["The 180° wall on (010), with the tetragonal pattern kept and the polar layers in register, moving so that each oxygen stays within its own tetrahedron of cations, in ZrO₂, on its own relaxed lattice, with a defect at (0, 0, 0) of the non-polar parent's cell, in a supercell of 264 sites, changing the defect", "The 180° wall on (010), with the tetragonal pattern kept and the polar layers in register, moving so that each oxygen stays within its own tetrahedron of cations, with Si in place of a cation, neutral, at (0, 0, 0) of the non-polar parent's cell, in a supercell of 264 sites, changing the crystal"], "lab_check": "No measured wall energy, barrier or binding energy was found for HfO₂ or ZrO₂, so these values are unchecked. Of the first twelve 180° walls calculated in Hf₀.₅Zr₀.₅O₂, the main method's lowest is the one that is locally Pbca, which is the one that has been imaged (PMC8814215). That is a weak test, since earlier calculations agree. A preprint's line scans find more La at two of HfO₂'s walls than in the domains (arXiv:2603.15041), and our mark, set beforehand, was that La paired with a vacancy binds by over 0.05 eV at more than half of the walls. It does so at four of the six that were calculated, one of them by only 0.07 eV, and the other two give no binding, since the vacancy hops. That too is weak, as it tests only a sign, and our rule for telling a hop was settled after those runs.", "doubts": ["Some of these results are doubtful; see the notes after them."], "frame": "The wall lies in the xy plane, with the domain A above it and B below, and a step moves it upwards, so that B grows. From the non-polar parent, A's cations are shifted against its anions towards +x, and B's towards −x, and at a 90° wall both towards +z as well. A row is a line of atoms along x.", "meanings": "The binding energy is how far the lowest of the wall's places lies below the defect deep in the domain that it prefers. It's about zero or negative for a defect that repels the wall. The highest climb is the largest rise from any place to a later one as the wall passes, where steps beyond those calculated are taken to have the clean barrier.", "binding_energy_eV": {"r²SCAN+rVV10": 0.871, "r²SCAN": 0.819, "PBEsol": 0.83, "LDA": 0.846, "HSE06": 0.797}, "energy_deep_in_B_less_that_deep_in_A_eV": {"r²SCAN+rVV10": 0.0, "r²SCAN": -0.001, "PBEsol": 0.0, "LDA": 0.001, "HSE06": -0.001}, "clean_wall's_barrier_eV": {"r²SCAN+rVV10": 0.096, "r²SCAN": 0.056, "PBEsol": 0.098, "LDA": 0.174, "HSE06": 0.041}, "highest_climb_to_pass_the_defect_upwards_and_downwards_eV": {"r²SCAN+rVV10": [0.967, 0.967], "r²SCAN": [0.876, 0.876], "PBEsol": [0.928, 0.928], "LDA": [1.02, 1.02], "HSE06": [0.837, 0.839]}, "agreement": "The methods agree on the sign of the defect's binding energy to the wall, and span 8% of the largest value. The methods agree on the sign of the highest climb to pass the defect, in the harder direction, less the clean wall's barrier, and span 8% of the largest value.", "as_the_wall_passes": {"states": ["defect deep in A", "wall 3.7 Å below the defect", "top of band 1", "wall 3.7 Å above the defect", "defect deep in B"], "energies_eV": {"r²SCAN+rVV10": [0.0, -0.871, -0.287, -0.353, 0.0], "r²SCAN": [0.0, -0.82, -0.226, -0.276, -0.001], "PBEsol": [0.0, -0.83, -0.408, -0.464, 0.0], "LDA": [0.0, -0.846, -0.395, -0.491, 0.001], "HSE06": [0.0, -0.798, -0.254, -0.299, -0.001]}}, "in_r²SCAN+rVV10": {"clean_wall_energy_mJ_per_m2": 309, "single_domain": {"lattice_Å": {"a": 5.271, "b": 5.06, "c": 5.083}, "change_of_polarisation_as_the_wall_passes_by_Berry_phases_µC_per_cm2": 107.4}, "deep_in_A": {"Si in place of Zr": {"distances_to_the_nearest_counter_ions_Å": [1.67, 1.68, 1.69, 1.69, 2.66, 2.66, 2.66, 2.77], "Bader_charge": 3.3}, "furthest_move_of_a_host_atom": "O, by 0.91 Å"}, "deep_in_B": {"Si in place of Zr": {"distances_to_the_nearest_counter_ions_Å": [1.67, 1.68, 1.69, 1.69, 2.66, 2.66, 2.66, 2.77], "Bader_charge": 3.3}, "furthest_move_of_a_host_atom": "O, by 0.91 Å"}, "at_the_lowest_of_the_wall's_places": {"Si in place of Zr": {"distances_to_the_nearest_counter_ions_Å": [1.67, 1.69, 1.69, 1.7, 2.65, 2.69, 2.71, 2.71], "Bader_charge": 3.3}, "furthest_move_of_a_host_atom": "O, by 0.49 Å"}}, "from_the_last_filled_level_to_the_first_empty_one_on_the_k-mesh_deep_in_A_deep_in_B_and_at_the_lowest_place_eV": {"r²SCAN+rVV10": [4.54, 4.54, 4.47], "HSE06": [5.68, 5.68, 5.6], "with_the_walls_and_no_defect": {"r²SCAN+rVV10": 4.56, "HSE06": 5.69}}, "structure_in_r²SCAN+rVV10": {"about": "The atoms within 3.9 Å of the defect at the lowest of the wall's places, in Å from it.", "atoms": ["Si 0.000 0.000 0.000", "O 0.964 -0.867 -1.059", "O 1.044 0.916 0.958", "O -1.074 0.900 -0.942", "O -1.000 -0.920 1.014", "O 1.469 -1.679 1.426", "O 1.436 1.676 -1.540", "O -1.509 -1.719 -1.457", "O -1.438 1.631 1.624", "Zr 2.417 -0.043 2.452", "Zr 2.448 0.024 -2.493", "Zr -2.489 -0.056 2.467", "Zr -2.497 -0.023 -2.483", "Zr -0.046 -2.503 2.489", "Zr -2.492 2.555 0.139", "Zr 2.494 2.572 -0.074", "O 0.723 -0.656 3.518", "Zr -0.045 -2.685 -2.497", "Zr -0.041 2.695 -2.499", "Zr -2.588 -2.700 -0.074", "Zr 2.590 -2.717 0.139", "Zr -0.084 2.899 2.554"]}, "notes_on_the_results": {"doubts": ["Deep in A the defect shifted 1 of the rows beside it by over a third of a reversal.", "Deep in B the defect shifted 1 of the rows beside it by over a third of a reversal.", "At 2 of its places the flat wall was no minimum, and all or part of it moved with no barrier.", "At its lowest place the wall is partway through a step. Holding it there costs more for a larger area, so the binding depends on the defects' spacing."]}, "run_times": ["r²SCAN+rVV10 relaxation of the unit cell in our DFT code, with starts or steps proposed by the learned potential PET-MAD, and its Berry phases (12 atoms): 42 s on 8 vCPUs (AMD EPYC).", "r²SCAN+rVV10 relaxations and elastic bands of a clean wall in our DFT code, with starts or steps proposed by the learned potential PET-MAD and a rough term for long-range fields (132 atoms): 6,799 s on 16 vCPUs (Intel Xeon).", "r²SCAN+rVV10 single points in our DFT code, with a search for lower electronic states, 3 runs (132 to 264 atoms): 1,105 to 2,686 s each on 16 vCPUs (Intel Xeon, Intel Xeon 6975P-C).", "r²SCAN+rVV10 relaxations and elastic bands of the clean wall in the defect's cell, in our DFT code, with starts or steps proposed by the learned potential PET-MAD (264 atoms): 3,686 s on 32 vCPUs (Intel Xeon).", "r²SCAN+rVV10 relaxations of the defect with the wall at one place, in our DFT code, with starts or steps proposed by the learned potential PET-MAD, 6 runs (264 atoms): 490 to 945 s each on 16 vCPUs (AMD EPYC, Intel Xeon).", "r²SCAN+rVV10 relaxations in our DFT code, where the defect's forms at the wall's places differed, from each other's (264 atoms): 7,807 s on 16 vCPUs (Intel Xeon).", "a search by the learned potential PET-MAD for forms of the defect with one anion moved far, and r²SCAN+rVV10 relaxations in our DFT code of any low ones, 6 runs: 14 to 188 s each on 16 vCPUs (Intel Xeon).", "r²SCAN+rVV10 elastic bands of one step of the wall, in our DFT code, with starts or steps proposed by the learned potential PET-MAD (264 atoms): 4,155 s on 16 vCPUs (AMD EPYC).", "r²SCAN relaxation of the unit cell in our DFT code, with starts or steps proposed by the learned potential PET-MAD, and its Berry phases (12 atoms): 49 s on 8 vCPUs (AMD EPYC).", "r²SCAN single points in our DFT code, with a search for lower electronic states, 2 runs (264 atoms): 1,943 to 2,445 s each on 16 vCPUs (Intel Xeon).", "PBEsol relaxation of the unit cell in our DFT code, with starts or steps proposed by the learned potential PET-MAD, and its Berry phases (12 atoms): 51 s on 8 vCPUs (AMD EPYC).", "PBEsol single points in our DFT code, with a search for lower electronic states, 2 runs (264 atoms): 587 to 599 s each on 16 vCPUs (Intel Xeon).", "LDA relaxation of the unit cell in our DFT code, with starts or steps proposed by the learned potential PET-MAD, and its Berry phases (12 atoms): 42 s on 8 vCPUs (AMD EPYC).", "LDA single points in our DFT code, with a search for lower electronic states, 2 runs (264 atoms): 465 to 481 s each on 16 vCPUs (AMD EPYC, Intel Xeon).", "HSE06 relaxation of the unit cell in our DFT code, with starts or steps proposed by the learned potential PET-MAD (12 atoms): 51 s on 8 vCPUs (AMD EPYC).", "HSE06 single points in our DFT code, with a search for lower electronic states, 2 runs (264 atoms): 5,721 to 11,315 s each on 32 vCPUs (Intel Xeon)."]}